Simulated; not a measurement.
{"formula": "MgZrS3", "space_group": "P2_1/m", "property": "Bader charges", "method": {"name": "r²SCAN, with Bader's analysis of the density", "program": "our DFT code", "known_error": "In our tests on over 100 crystals, our DFT code's and VASP's mean charges of an element differed by 0.01 e in the median, and by about 0.3 e at most, in perchlorates, where our DFT code's match a calculation with all the electrons."}, "notes": ["Sites are numbered by element in the order of the structure's list, and are given only where an element's atoms differ by 0.05 e or more.", "A Bader charge is not an oxidation state: in a salt it's usually smaller, and in an alloy it also counts how the atoms share the space.", "Our own script averages the atoms' charges, and gives any maximum of the density on a bond between two like atoms of a non-metal or metalloid to those atoms.", "The remaining notes are on the crystal's structure and ground state.", "The gap in r²SCAN is typically 20 to 30% too narrow, by our tests."], "values": {"mean_charges_e": {"Mg": 1.7, "Zr": 2.2, "S": -1.3}, "charges_of_unlike_sites_e": {"S1": -1.39, "S2": -1.1, "S3": -1.41}, "mean_basin_volumes_Å3": {"Mg": 5.8, "Zr": 12.4, "S": 29.8}}, "structure": {"cell": {"a": 6.507, "b": 3.72, "c": 9.065, "beta": 101.44}, "sites": [["Mg", "2e", 0.2179, 0.25, 0.4615], ["Zr", "2e", 0.3468, 0.25, 0.8341], ["S", "2e", 0.5428, 0.25, 0.3427], ["S", "2e", 0.7291, 0.25, 0.9954], ["S", "2e", 0.9925, 0.25, 0.6717]], "relaxed_in": "r²SCAN", "starting_structure": "a calculated one from the Alexandria database"}, "ground_state": {"method": "r²SCAN", "program": "our DFT code", "energy_above_hull_meV_per_atom": 46, "magnetic_order": "none"}, "run_times": {"this_property": ["Our DFT code, r²SCAN single point with Bader charges (10 atoms, 168 k-points): 13 s on 4 vCPUs (AMD EPYC)."]}}